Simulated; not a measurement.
{"formula": "Ba3Sr3Sb2N2", "space_group": "P6_3/mmc", "property": "refractive index and optical absorption", "method": {"name": "r²SCAN+rVV10 by independent particles, moved to HSE06's gap, without excitons, local fields, phonons or spin–orbit coupling", "program": "dft", "known_error": "In our tests on 54 crystals with direct gaps over 1.2 eV, it missed the refractive index measured below the gap by 3% on average, while Abbe numbers were about a quarter too high, and absorption near the edge was often only half the measured."}, "notes": ["If p, d or f levels of Sb form a band edge, spin–orbit coupling mixes them, which can brighten a weak or forbidden transition, though not one that parity forbids, and can shrink the spread between polarisations.", "The onsets share the error of HSE06's gap. In our tests on 150 semiconductors to which it gave 1 to 4 eV, HSE06 missed the measured gap by 0.3 eV on average, and was up to about 1 eV too narrow in ionic ones.", "The remaining notes are on the crystal's structure and ground state.", "Without spin–orbit coupling, a narrow gap in r²SCAN+rVV10 of a compound of Sb, Te, Hg or Tl can be too wide as well as too narrow."], "caution": "Some of these results are doubtful; see the notes after them.", "structure": {"cell": {"a": 7.428, "c": 12.553}, "sites": [["Ba", "6h", 0.8277, 0.6554, 0.25], ["Sr", "6g", 0.5, 0, 0], ["Sb", "2a", 0, 0, 0], ["Sb", "2c", "1/3", "2/3", 0.25], ["N", "4f", "1/3", "2/3", 0.6147]], "relaxed_in": "r²SCAN+rVV10", "starting_structure": "a calculated one from the Materials Project"}, "values": {"refractive_index_at_long_wavelengths": 2.86, "electronic_permittivity": 8.16, "refractive_index_at_589_nm": 3.43, "birefringence_at_long_wavelengths": 0.01, "birefringence_at_589_nm": 0.008, "abbe_number": null, "onset_of_direct_absorption_at_1_per_μm_eV": 1.52, "onset_above_band_gap_eV": 0.17, "onset_of_direct_absorption_at_10_per_μm_eV": 2.15, "direct_absorption_at_589_nm_per_μm": 9.1, "efficiency_of_an_ideal_solar_cell_0.5_μm_thick_by_direct_absorption_percent": 29.1}, "ground_state": {"method": "r²SCAN+rVV10", "program": "dft", "energy_above_hull_meV_per_atom": 12, "magnetic_order": "none"}, "notes_on_the_results": {"notes": ["Every transition is moved up by 0.38 eV, which makes the least direct gap 1.34 eV, as in HSE06. That is also its band gap.", "The transition across r²SCAN+rVV10's least direct gap, at Γ, is weak: its Kane energy 2|p|²/m is 0.83 eV, as a mean over polarisations (1.2 across c and 0.00 along c). That is summed over the 2 transitions within about 0.03 eV of the lowest. The first transition at that point whose mean Kane energy is 1 eV or more lies 0.20 eV higher.", "Some polarisation reaches 1 per μm at 1.46 eV, and at 1.54 eV all of them do, a spread of 0.09 eV. By axis, it is first reached at 1.46 eV across c and 1.54 eV along c.", "Up to 8 eV, the mean ε₂, smoothed, has a peak of 11 at 4.1 eV.", "Light of 589 nm lies above the direct gap, so the index there is the real part of a complex one, which we haven't tested and which can change fast with the wavelength. The mean index rises by 0.2176 from 656 to 486 nm, for an Abbe number of 11.2, which doesn't count, since the crystal absorbs at or near those wavelengths.", "Sunlight (AM1.5G) offers 34.9 mA/cm² above the band gap of 1.34 eV, of which a film 500 nm thick on a mirror, with no reflection at its front, absorbs 30.3. With only the radiative loss of a perfect absorber with that gap, a film's efficiency would be 29.1%.", "Spin–orbit coupling, which is left out, narrows the least direct gap by 0.09 eV, and may move the onsets by as much."]}, "run_times": {"this_property": ["HSE06 single point with band energies (20 atoms, 48 k-points, bands at 3 k-points): 44 s on 32 vCPUs (Intel Xeon).", "r²SCAN+rVV10 single point with independent-particle optics, 2 runs (20 atoms, 75 k-points): 68 s (1 k-point for the optics, 92 empty bands) and 20 min (165 empty bands) on 4 vCPUs (AMD EPYC).", "Together these used 1.8 vCPU-hours."]}}